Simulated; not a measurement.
{"formula": "Ba2EuReO6", "space_group": "I4/m", "property": "orbital make-up of the electronic states", "method": {"name": "r²SCAN, with Löwdin's projections of the states", "program": "our DFT code", "known_error": "In our tests on 61 crystals, our DFT code and VASP agreed within 0.05 eV on a centre and 1 point on a share nine times in ten, but another choice of orbitals often changes a share by 10 to 60% of itself, and typically moves a centre by 0.1 eV, or by 0.3 for an early metal's d and 0.7 for a metal's p."}, "notes": ["Our DFT code projects the states on free atoms' orbitals, made orthogonal by Löwdin's method, and our own script averages over energy, so counts and shares are approximate.", "A shell's centre is the mean energy of the middle 80% of its filled states, over all its element's atoms, and its marks are the means around their 10% and 90% points. Its count includes its share of the bonds, so a formally empty shell has one too.", "What a shell has below the lowest energy that is counted, as in the 2s bands of N, O and F, is left out, so its count can be short.", "Energies are from the Fermi level, and states are counted down to −12 eV, or −17 for Ba 5p. A shell may have gaps between its marks, so its centre is a mean and needn't be a level. Weight in a distant band can pull a mark far out, and the centre too.", "Densities of states are of both spins, and are converged to about 5%, except beside narrow peaks and in dips. Those at the Fermi level are averaged over about 0.1 eV, so beside a steep edge they take in its tail.", "The rest of the states lies in shells that aren't named, such as most elements' outer s, or in no orbital, as between the atoms. Most metals' empty p shells aren't projected on, so their neighbours' counts and shares take in part of that weight.", "The empty d shell of Ba is projected on for the shares, and not for the counts.", "The d shells of Ba and Eu are wide enough to take in part of the neighbours' states, so their weight in the filled states and at the Fermi level can be too high.", "These states are calculated without spin–orbit coupling, which would split Ba 5p, Eu 4f and Re 5d.", "The remaining notes are on the crystal's structure and ground state.", "r²SCAN can make the volume of a compound of divalent Eu 5% too small. It also binds trivalent Eu too weakly, by about 0.6 eV for each Eu atom beyond its usual error, in our test against measurement.", "The magnetic orders were compared without spin–orbit coupling, which is strong on Re, and can change which is lowest.", "r²SCAN can give a metal moments that are too large, or that the real one lacks, and can choose the wrong order."], "caution": "The crystal's structure or ground state is in some doubt; see the notes after the results.", "structure": {"cell": {"a": 5.99, "c": 8.535}, "sites": [["Ba", "4d", 0, 0.5, 0.25], ["Eu", "2a", 0, 0, 0], ["Re", "2b", 0, 0, 0.5], ["O", "4e", 0, 0, 0.2726], ["O", "8h", 0.2407, 0.3058, 0]], "relaxed_in": "r²SCAN", "starting_structure": "a calculated one from the Open Quantum Materials Database"}, "values": {"filled_shells": {"Ba 5p": {"electrons_per_atom": 5.9, "centre_eV": -13.48, "lower_mark_eV": -13.7, "upper_mark_eV": -12.8}, "Eu 5d": {"electrons_per_atom": 1.2, "centre_eV": -4.74, "lower_mark_eV": -7.1, "upper_mark_eV": -1.9}, "Eu 4f": {"electrons_per_atom": 6.6, "centre_eV": -0.54, "lower_mark_eV": -1.1, "upper_mark_eV": -0.2}, "Re 5d": {"electrons_per_atom": 4.1, "centre_eV": -5.75, "lower_mark_eV": -7.2, "upper_mark_eV": -0.5}, "O 2p": {"electrons_per_atom": 5.0, "centre_eV": -4.53, "lower_mark_eV": -6.8, "upper_mark_eV": -3.1}}, "states_at_the_fermi_level_per_eV_per_atom": 0.48, "mean_states_per_eV_per_atom_in_ranges_from_the_fermi_level": {"−1.5 to 0 eV": 0.53, "−0.3 to 0 eV": 0.46, "0 to 0.3 eV": 0.67, "0 to 1.5 eV": 0.33}, "shares_at_the_fermi_level_percent": {"Eu 4f": 38, "Re 5d": 32, "O 2p": 23, "Ba 5d": 3, "Eu 5d": 2, "the rest": 2}, "states_at_the_fermi_level_per_eV_per_atom_of_its_element": {"Ba 5d": 0.076, "Eu 5d": 0.1, "Eu 4f": 1.83, "Re 5d": 1.54, "O 2p": 0.18}}, "ground_state": {"method": "r²SCAN", "program": "our DFT code", "energy_above_hull_meV_per_atom": 0, "magnetic_order": "ferromagnetic"}, "notes_on_the_results": {"notes": ["Within 1.5 eV of the Fermi level the density of states, per eV and atom and averaged over about 0.1 eV, is highest (1.45) at −0.55 eV. It stays above half of that from −0.83 to −0.28 eV. Unaveraged, it is under 0.002, as in a gap or a very light band, from about −2.82 to −0.97 eV.", "The remaining notes are on the crystal's structure and ground state.", "The crystal's relaxation began in space group P-1 with 10 atoms in the primitive cell, and ended within 0.03 Å of the higher symmetry of space group I4/m.", "Its Eu has a moment of about 6 μB, which marks it as trivalent, or nearly so. The real trivalent ion has no moment in its ground state, since its orbital moment, which is left out here, cancels its spin. r²SCAN also puts its one empty majority-spin 4f level at or just above the Fermi level, which closes any real gap or makes it far too narrow.", "r²SCAN puts europium's filled 4f states too high, which often closes a gap, and then makes its magnetic order unreliable. In that functional the crystal's electrons nearly fill whole bands, so the real one may well be a semiconductor."]}, "run_times": {"this_property": ["Our DFT code, r²SCAN single point with density of states, 2 runs (10 atoms, 392 k-points, 2,940-point k-mesh for the density of states, spin-polarised): 4.3 to 5.3 min each on 16 vCPUs (Intel Xeon).", "Of these, the runs added for the analysis of the shells (methods run: r²SCAN) used 85 vCPU-minutes.", "Of these, the runs added for the analysis of the Fermi level (methods run: r²SCAN) used 68 vCPU-minutes.", "A calculation may also rest on runs that weren't added for it."]}}